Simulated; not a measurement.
{"material": "amorphous SiO₂/largely crystalline HfO₂ with an oxide layer of 75% Sn and 25% La", "family": "dipole layers between amorphous silica and largely crystalline hafnia", "design": {"dopant": "Sn", "codopant": "La", "share": 25}, "added_cations_1e14_per_cm2": {"La": 1.81, "Sn": 5.44}, "method": "Learned potentials made this structure. NEP89 quenched the two films, and PET-MAD relaxed them, and then, with every mass set to 25 u, melted the middle of the stack at 5000 K, held it at 3200 K for 4.5 ps, cooled it to 1400 K in 9 ps and then to 100 K, and relaxed it. r²SCAN at 500 eV (PAW, Γ point, dipole correction) then relaxed it for up to 12 steps, towards 0.12 eV/Å. Atoms tagged 0 stayed where the potentials put them, and those tagged 2 moved as one body. The undoped stacks' and crystalline oxides' values were calculated beforehand in the DFT code, with the same PAW files. A threshold shift is the vacuum step of a blank, which is the same stack with a layer of HfO₂, less this stack's.", "check_against_measurements": "This method missed its check: for six elements, differences between mean shifts were 0.32 V off, where 0.25 was allowed and predicting no change gives 0.44. That supports a large change's direction, and not its size. The other quantities are unchecked. No measured shift was compared for Sn.", "limits": "There is no silicon channel, gate metal or fixed charge, and the layer was put at the interface by hand. The potentials have no explicit long-range electrostatics. PET-MAD's energies favour large dipoles more than r²SCAN's do, so it probably exaggerates differences between layers. The slab's free faces can set its gap. The melt's height is fixed by an assumed volume for each oxide, which the added thickness mostly repeats.", "note": "This is one small glass. Its step scatters from glass to glass by 0.6 to 1.2 V, depending on the layer, so only the mean of many is a prediction. A state's shares are as the DFT code divides it among the atoms, and another division would give other shares.", "zero_of_the_shifts": "The blank only adds HfO₂ to HfO₂, which should shift nothing, yet its vacuum step lies 0.26 ± 0.05 V from that of the stack with no layer, for an unknown cause. So the zero of these shifts is unsure by about that much, and those from the blank were mostly more negative than the measured ones. This layer's mean shift is negative from the blank and positive from the stack with no layer, so the calculation doesn't show which way it moves a threshold.", "threshold_shift_of_all_cells_V": {"mean": -0.218, "standard_error": 0.074, "cells": 124, "mean_from_the_stack_with_no_layer": 0.048}, "r2SCAN": {"vacuum_step_hafnia_less_silica_eV": -1.484, "slab_gap_eV": 2.494, "highest_filled_state_shares": {"O": 0.94, "Si": 0.0, "Hf": 0.05, "Sn": 0.01, "La": 0.0}, "lowest_empty_state_shares": {"O": 0.57, "Si": 0.03, "Hf": 0.04, "Sn": 0.34, "La": 0.02}, "threshold_shift_V": 0.119, "largest_force_left_eV_per_angstrom": 0.336, "dopants": {"La": {"effective_coordination_number": 5.38, "oxygen_bond_angstrom": 2.502, "share_of_its_oxygens_on_Si": 0.58, "share_of_its_oxygens_on_Hf": 0.5}, "Sn": {"effective_coordination_number": 5.4, "oxygen_bond_angstrom": 2.057, "share_of_its_oxygens_on_Si": 0.41, "share_of_its_oxygens_on_Hf": 0.62}}, "Si_O_Si_bridges": 42, "oxygens_on_one_Si": 13, "O_O_bonds": 0}, "structure_from_the_learned_potentials": {"cell_angstrom": [10.5, 10.5, 29.0], "elements": "O O O O O Si Si O Si Si Si Si O O O O O O Si O O O Si O Si Si O Si Si O O O O O O Si O O O O Si O O O O Si Si Si O O O Si Si Si O O O O O O O Si O O O Si O O Si Si O O Hf O O O Hf Hf O O O O Hf O O Hf O O Hf O Hf O O O Hf O O O O O Hf Hf O O O O O O O Hf O O O O O O O Hf Hf Hf Hf O O O O O Hf O O Hf Hf O O Hf Hf O O Hf Hf O Hf Hf O O O O O Sn O La Sn O Sn O Sn O O O O O Sn O Sn La O O O", "tags": "00011101110100101100001110110011101000110001010010101100001001111000111112211211212111211122221112222112222221121112112221112222221211211211122111111111111111111111111", "positions_angstrom": [[0.65, 7.372, 8.526], [7.923, 1.244, 8.755], [8.606, 9.774, 5.742], [1.23, 3.746, 12.83], [5.381, 7.3, 13.574], [7.602, 7.039, 9.914], [7.054, 9.508, 6.184], [4.285, 4.142, 10.41], [7.867, 2.875, 9.132], [5.358, 4.013, 14.187], [3.577, 5.791, 7.117], [1.774, 0.826, 15.178], [9.646, 9.429, 8.049], [1.666, 3.479, 5.19], [9.063, 7.73, 10.041], [0.365, 2.667, 7.288], [8.319, 4.406, 13.012], [1.792, 5.259, 10.852], [6.63, 6.561, 6.92], [2.725, 1.775, 6.811], [2.504, 6.864, 6.517], [7.392, 6.573, 8.364], [0.729, 2.218, 12.573], [0.974, 1.525, 11.122], [5.507, 3.185, 11.122], [6.426, 0.661, 8.492], [5.509, 0.307, 9.776], [8.429, 3.158, 11.932], [10.016, 9.482, 6.481], [9.395, 3.806, 5.417], [8.902, 3.258, 10.361], [7.361, 5.685, 10.842], [0.251, 0.925, 15.798], [0.58, 0.2, 6.298], [4.91, 9.822, 12.321], [1.262, 1.297, 7.301], [8.175, 3.65, 7.73], [7.003, 2.709, 5.49], [6.358, 3.173, 9.658], [4.546, 1.908, 11.503], [0.353, 3.848, 6.141], [1.536, 0.612, 8.73], [5.041, 6.431, 7.208], [1.494, 1.217, 13.602], [3.737, 4.37, 6.371], [1.3, 5.362, 12.399], [5.783, 1.675, 5.8], [3.136, 2.977, 5.806], [3.985, 6.656, 10.891], [4.432, 2.27, 5.073], [6.484, 7.978, 10.613], [7.929, 3.869, 6.143], [3.266, 5.362, 10.161], [1.518, 0.242, 10.285], [6.676, 9.743, 7.757], [6.801, 7.912, 6.015], [5.627, 1.62, 7.434], [6.175, 0.134, 5.358], [4.096, 4.737, 14.908], [0.434, 5.36, 6.758], [0.163, 8.031, 6.064], [10.236, 8.5, 9.263], [0.562, 9.407, 10.352], [2.204, 6.394, 13.248], [2.325, 9.773, 15.3], [0.928, 6.899, 6.971], [2.892, 5.455, 8.548], [7.207, 5.324, 6.033], [4.575, 0.327, 11.119], [9.022, 5.809, 13.572], [2.998, 10.349, 10.797], [10.288, 5.978, 12.56], [10.44, 2.322, 18.642], [1.577, 0.064, 21.914], [10.322, 8.17, 23.924], [6.809, 9.284, 19.853], [6.84, 7.666, 18.453], [3.325, 1.481, 22.398], [9.279, 0.696, 17.979], [8.237, 9.838, 15.028], [6.826, 0.111, 23.869], [10.367, 1.182, 20.309], [10.323, 6.73, 22.401], [3.263, 6.349, 20.26], [7.583, 1.453, 20.048], [8.579, 4.982, 19.755], [5.073, 7.844, 22.111], [6.75, 6.569, 20.233], [1.619, 10.19, 19.845], [6.714, 4.068, 19.711], [5.074, 9.317, 23.499], [8.585, 5.316, 21.915], [3.324, 0.112, 23.871], [8.571, 7.842, 22.113], [3.269, 2.206, 18.471], [3.026, 1.257, 20.297], [5.251, 9.865, 15.242], [6.82, 8.17, 23.927], [5.074, 2.595, 22.107], [6.825, 5.36, 23.87], [5.074, 4.067, 23.498], [1.622, 5.03, 19.687], [2.956, 1.754, 15.8], [10.327, 5.361, 23.874], [3.324, 5.362, 23.872], [3.325, 8.172, 23.925], [8.585, 0.064, 21.915], [1.576, 5.314, 21.915], [10.326, 0.11, 23.872], [10.341, 7.612, 18.561], [1.121, 6.096, 18.036], [8.574, 2.593, 22.112], [1.699, 8.765, 18.194], [10.288, 3.903, 19.978], [3.63, 7.396, 15.878], [1.573, 7.842, 22.114], [4.988, 8.533, 18.237], [3.314, 8.976, 17.068], [3.322, 6.732, 22.4], [6.822, 6.731, 22.401], [1.574, 9.317, 23.5], [5.416, 4.412, 12.566], [6.979, 1.52, 16.68], [9.57, 2.256, 12.764], [5.079, 0.068, 21.914], [10.326, 2.92, 23.922], [8.574, 9.316, 23.5], [6.822, 2.921, 23.924], [1.577, 2.593, 22.111], [1.576, 4.066, 23.5], [8.636, 10.281, 19.754], [3.326, 2.92, 23.924], [5.469, 5.916, 17.959], [4.952, 5.285, 19.815], [6.823, 1.483, 22.399], [5.189, 1.587, 19.424], [10.338, 9.094, 19.988], [8.578, 4.066, 23.499], [4.907, 10.114, 19.722], [1.571, 3.482, 18.237], [6.803, 8.573, 14.601], [10.326, 1.479, 22.398], [5.075, 5.317, 21.913], [3.289, 9.197, 20.252], [10.383, 8.028, 16.414], [6.947, 2.556, 11.942], [10.372, 6.416, 20.275], [9.562, 9.89, 16.452], [8.551, 8.849, 18.075], [3.335, 8.47, 13.37], [6.716, 2.449, 18.493], [8.627, 3.39, 17.937], [0.934, 6.2, 15.8], [8.07, 7.106, 13.662], [5.129, 6.068, 16.006], [1.518, 0.995, 18.286], [4.903, 2.918, 17.312], [4.055, 0.285, 17.682], [5.66, 2.444, 14.422], [6.559, 4.759, 15.112], [5.018, 1.28, 15.969], [6.626, 7.501, 16.234], [5.763, 6.474, 11.784], [8.25, 3.143, 15.418], [8.595, 6.35, 18.337], [9.533, 5.253, 15.06], [3.519, 3.922, 19.654]]}, "structure_after_r2SCAN": {"cell_angstrom": [10.5, 10.5, 29.0], "elements": "O O O O O Si Si O Si Si Si Si O O O O O O Si O O O Si O Si Si O Si Si O O O O O O Si O O O O Si O O O O Si Si Si O O O Si Si Si O O O O O O O Si O O O Si O O Si Si O O Hf O O O Hf Hf O O O O Hf O O Hf O O Hf O Hf O O O Hf O O O O O Hf Hf O O O O O O O Hf O O O O O O O Hf Hf Hf Hf O O O O O Hf O O Hf Hf O O Hf Hf O O Hf Hf O Hf Hf O O O O O Sn O La Sn O Sn O Sn O O O O O Sn O Sn La O O O", "tags": "00011101110100101100001110110011101000110001010010101100001001111000111112211211212111211122221112222112222221121112112221112222221211211211122111111111111111111111111", "positions_angstrom": [[0.65, 7.372, 8.526], [7.923, 1.244, 8.755], [8.606, 9.774, 5.742], [0.91, 3.674, 12.675], [4.879, 7.14, 13.463], [7.594, 6.999, 9.909], [7.054, 9.508, 6.184], [4.106, 3.957, 10.306], [7.826, 2.87, 9.087], [5.048, 3.868, 13.941], [3.577, 5.791, 7.117], [1.408, 0.749, 14.931], [9.646, 9.429, 8.049], [1.666, 3.479, 5.19], [9.029, 7.745, 10.04], [0.365, 2.667, 7.288], [8.197, 4.202, 12.928], [1.761, 5.31, 10.869], [6.63, 6.561, 6.92], [2.725, 1.775, 6.811], [2.504, 6.864, 6.517], [7.392, 6.573, 8.364], [0.54, 2.116, 12.394], [0.891, 1.517, 10.947], [5.388, 3.084, 11.01], [6.426, 0.661, 8.492], [5.497, 0.23, 9.744], [8.305, 2.981, 11.819], [10.016, 9.482, 6.481], [9.395, 3.806, 5.417], [8.853, 3.229, 10.315], [7.345, 5.587, 10.73], [-0.182, 0.887, 15.317], [0.58, 0.2, 6.298], [5.024, 9.686, 12.235], [1.262, 1.297, 7.301], [8.175, 3.65, 7.73], [7.003, 2.709, 5.49], [6.298, 3.146, 9.602], [4.449, 1.796, 11.432], [0.353, 3.848, 6.141], [1.536, 0.612, 8.73], [5.041, 6.431, 7.208], [1.374, 1.092, 13.328], [3.737, 4.37, 6.371], [0.94, 5.261, 12.237], [5.783, 1.675, 5.8], [3.136, 2.977, 5.806], [4.0, 6.52, 10.889], [4.432, 2.27, 5.073], [6.48, 7.907, 10.681], [7.929, 3.869, 6.143], [3.229, 5.285, 10.134], [1.5, 0.191, 10.25], [6.676, 9.743, 7.757], [6.801, 7.912, 6.015], [5.627, 1.62, 7.434], [6.175, 0.134, 5.358], [3.74, 4.655, 14.469], [0.434, 5.36, 6.758], [0.163, 8.031, 6.064], [10.21, 8.478, 9.246], [0.573, 9.348, 10.359], [1.575, 6.273, 13.415], [1.932, 9.697, 15.022], [0.928, 6.899, 6.971], [2.892, 5.455, 8.548], [7.207, 5.324, 6.033], [4.588, 0.233, 11.071], [8.766, 5.735, 13.214], [2.965, 10.236, 10.876], [9.938, 5.875, 12.076], [10.014, 2.197, 18.068], [1.134, -0.134, 21.3], [9.878, 7.972, 23.31], [6.399, 9.128, 19.235], [6.433, 7.517, 17.839], [2.881, 1.283, 21.784], [8.857, 0.561, 17.413], [7.876, 9.797, 14.482], [6.383, -0.087, 23.255], [9.931, 1.01, 19.697], [9.879, 6.531, 21.787], [2.809, 6.208, 19.602], [7.143, 1.286, 19.486], [8.13, 4.805, 19.164], [4.63, 7.646, 21.497], [6.304, 6.401, 19.623], [1.042, 10.054, 19.245], [6.271, 3.921, 19.133], [4.631, 9.119, 22.885], [8.142, 5.118, 21.301], [2.88, -0.086, 23.257], [8.127, 7.644, 21.499], [2.847, 2.072, 17.943], [2.592, 0.986, 19.706], [4.727, 9.729, 14.75], [6.377, 7.972, 23.313], [4.63, 2.397, 21.493], [6.382, 5.162, 23.256], [4.631, 3.869, 22.884], [1.204, 4.881, 19.086], [2.535, 1.73, 15.553], [9.883, 5.163, 23.26], [2.881, 5.164, 23.258], [2.881, 7.974, 23.311], [8.142, -0.134, 21.301], [1.133, 5.116, 21.301], [9.883, -0.088, 23.258], [9.823, 7.447, 17.984], [0.707, 5.975, 17.25], [8.131, 2.395, 21.498], [0.9, 8.727, 17.553], [9.863, 3.745, 19.395], [2.83, 7.175, 15.599], [1.13, 7.644, 21.5], [4.632, 8.382, 17.638], [2.799, 8.827, 16.894], [2.879, 6.534, 21.786], [6.378, 6.533, 21.787], [1.131, 9.119, 22.886], [5.367, 4.286, 12.354], [6.536, 1.253, 16.228], [9.403, 2.025, 12.622], [4.635, -0.13, 21.3], [9.883, 2.722, 23.308], [8.131, 9.118, 22.886], [6.379, 2.723, 23.31], [1.134, 2.394, 21.496], [1.133, 3.868, 22.885], [8.189, 10.116, 19.174], [2.883, 2.722, 23.31], [5.034, 5.824, 17.346], [4.528, 5.141, 19.199], [6.38, 1.285, 21.785], [4.753, 1.421, 18.924], [9.804, 8.883, 19.484], [8.134, 3.868, 22.885], [4.51, 9.973, 19.159], [1.148, 3.355, 17.66], [6.336, 8.709, 14.014], [9.882, 1.281, 21.784], [4.632, 5.119, 21.299], [2.772, 8.998, 19.102], [9.978, 7.916, 15.638], [6.844, 2.351, 11.838], [9.998, 6.227, 19.604], [9.202, 9.773, 15.917], [8.173, 8.692, 17.43], [3.05, 8.631, 13.085], [6.265, 2.283, 17.988], [8.206, 3.229, 17.402], [0.771, 6.426, 15.276], [7.55, 6.834, 13.191], [4.726, 6.142, 15.403], [1.087, 0.852, 17.695], [4.53, 2.788, 16.854], [3.678, 0.14, 17.166], [5.224, 2.283, 14.058], [6.219, 4.582, 14.867], [4.58, 1.121, 15.559], [6.216, 7.542, 15.655], [5.795, 6.34, 11.773], [7.859, 2.829, 15.05], [8.141, 6.168, 17.735], [9.586, 5.449, 14.635], [3.073, 3.764, 19.126]]}, "run_times": ["melt and quench of 2 cells with the learned potential PET-MAD, 64 runs (167 atoms): 2,199 to 6,487 s each on 4 vCPUs (AMD EPYC, Intel Xeon).", "r²SCAN relaxation, 127 runs (167 atoms): 126 to 1,233 s each on 16 vCPUs (AMD EPYC, Intel Xeon).", "HSE06 single point, 4 runs (167 atoms): 661 to 1,401 s each on 16 vCPUs (AMD EPYC, Intel Xeon)."]}